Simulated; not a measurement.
{"formula": "C11H13Cl2N3O8", "space_group": "P2_1", "property": "spin–orbit splittings at the band edges", "method": {"name": "r²SCAN with spin–orbit coupling", "program": "dft", "known_error": "In our tests on 11 semiconductors with no atom heavier than tellurium, r²SCAN's split-off energies were typically 5% under the measured ones (in Carrier and Wei, arXiv:cond-mat/0403409), while its gaps are usually too narrow, and its spin splittings have had only one test against measurement (Sakano et al., arXiv:1205.3005)."}, "notes": ["The bands, and so the gap, were made self-consistent with spin–orbit coupling, with no atom moved.", "Coordinates of k are in the reciprocal axes of the conventional cell.", "The remaining notes are on the crystal's structure and ground state.", "In a crystal of molecules, the gap in r²SCAN+rVV10 was typically 35 to 45% narrower than by G₀W₀ in our tests."], "values": {"r²SCAN_gap_without_the_coupling_eV": 2.83, "r²SCAN_gap_with_the_coupling_eV": 2.83, "valence_top_at": "zone-boundary point k = (0, 0, 0.5)", "conduction_bottom_at": "zone-boundary point k = (0.5, 0, −0.5)", "valence_spin_splitting_meV": 0, "valence_spin_splitting_coefficient_α_eV_Å": "under 0.05", "conduction_spin_splitting_meV": 0, "conduction_spin_splitting_coefficient_α_eV_Å": "under 0.05"}, "structure": {"cell": {"a": 5.939, "b": 13.699, "c": 9.391, "beta": 105.31}, "sites": [["C", "2a", 0.0138, 0, 0.2945], ["C", "2a", 0.038, 0.2629, 0.9569], ["C", "2a", 0.0179, 0.7803, 0.7628], ["C", "2a", 0.1407, 0.4517, 0.5046], ["C", "2a", 0.1529, 0.3352, 0.1972], ["C", "2a", 0.1557, 0.4532, 0.6568], ["C", "2a", 0.1795, 0.3258, 0.0545], ["C", "2a", 0.1601, 0.7199, 0.8658], ["C", "2a", 0.2001, 0.0478, 0.394], ["C", "2a", 0.2059, 0.0473, 0.54], ["C", "2a", 0.3108, 0.4054, 0.3005], ["H", "2a", 0.0046, 1.0002, 0.1776], ["H", "2a", 0.0541, 0.2497, 0.8467], ["H", "2a", 0.0392, 0.7824, 0.6519], ["H", "2a", 0.0485, 0.0054, 0.6978], ["H", "2a", 0.2323, 0.6662, 0.0756], ["H", "2a", 0.2786, 0.4788, 0.2538], ["H", "2a", 0.3134, 0.3661, 0.0205], ["H", "2a", 0.302, 0.4168, 0.7312], ["H", "2a", 0.2989, 0.6762, 0.8435], ["H", "2a", 0.3343, 0.0853, 0.3574], ["H", "2a", 0.3378, 0.0836, 0.6249], ["H", "2a", 0.4261, 0.3688, 0.5266], ["H", "2a", 0.4908, 0.3881, 0.3016], ["O", "2a", 0.009, 0.7362, 0.4039], ["O", "2a", 0.1109, 0.0396, 0.8926], ["O", "2a", 0.289, 0.641, 0.3279], ["O", "2a", 0.3309, 0.8121, 0.3447], ["O", "2a", 0.3667, 0.0935, 0.1159], ["O", "2a", 0.3768, 0.9284, 0.0414], ["O", "2a", 0.3888, 0.7178, 0.5635], ["O", "2a", 0.4834, 0.5538, 0.0868], ["N", "2a", 0.0397, -0.0009, 0.5877], ["N", "2a", 0.1288, 0.7129, 1.0017], ["N", "2a", 0.2966, 0.4039, 0.4511], ["Cl", "2a", 0.2543, 0.7264, 0.4112], ["Cl", "2a", 0.3444, 0.0285, 0.9921]], "relaxed_in": "r²SCAN+rVV10", "starting_structure": "a measured one from the Crystallography Open Database"}, "ground_state": {"method": "r²SCAN+rVV10", "program": "dft", "energy_above_hull_meV_per_atom": 630, "magnetic_order": "none"}, "notes_on_the_results": {"notes": ["Without the coupling, neither edge is a threefold level that lies clear of the other bands, so no split-off energy is given.", "Spins at the valence edge: the band's two branches lie within 1 meV of each other. Near the zone-boundary point k = (0, 0, 0.5) they have no splitting that is linear in k, or one with a coefficient under 0.05 eV Å.", "Spins at the conduction edge: the band's two branches lie within 1 meV of each other. Near the zone-boundary point k = (0.5, 0, −0.5) they have no splitting that is linear in k, or one with a coefficient under 0.05 eV Å.", "The remaining notes are on the crystal's structure and ground state.", "Its volume ends 7% smaller than in the measured structure from which it began. The calculation leaves out thermal and zero-point expansion."]}, "run_times": {"this_property": ["r²SCAN single point, 2 runs (74 atoms): 14 s (12 k-points) and 62 s (56 k-points) on 16 vCPUs (Intel Xeon).", "r²SCAN single point with band energies, 3 runs (74 atoms, 12 k-points): from 65 s (bands at 25 k-points) to 2.4 min (bands at 15 k-points) on 16 vCPUs (Intel Xeon), summing to 4.7 min.", "r²SCAN+SOC single point with band energies (74 atoms, 12 k-points, with a search for the band edges over many further k-points): 5.6 min on 16 vCPUs (Intel Xeon).", "Together these used 3.1 vCPU-hours."]}}